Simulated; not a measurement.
{"material": "amorphous Be₀.₈Ti₀.₂O₁.₂ on 4H-SiC", "family": "amorphous insulators on GaN and silicon carbide", "design": {"channel": "4H-SiC", "host": "Be", "guest": "Ti", "share": 0.2, "nitrogen": 0}, "what": "one cell of amorphous Be₀.₈Ti₀.₂O₁.₂", "formula": "Be48Ti12O72", "method": "Quenched from the melt with the learned potential PET-MAD, which also gave the vibrations, and relaxed with its cell in r²SCAN (our DFT code). The gap with vibrations is from one snapshot, so its difference from the gap at rest is noisy. A gap is at Γ. It passes over one filled level for every 20 anions, and up to as many empty ones that are spread over fewer than ten atoms. The optical permittivity is from r²SCAN in VASP.", "check_against_measurements": {"summary": "Barriers for holes were compared with 18 photoemission values from three groups, mostly of simple oxides on GaN. A change of insulator within one group's values was 0.63 eV off, against 1.03 eV for predicting no change, but among the metal oxides alone it was hardly better than predicting no change. Barriers for electrons failed the same check (1.6 eV off, no better than no change), and oxynitrides, the interface's own dipole and the other properties are unchecked.", "properties": {"barrier for holes": {"bar": "missed, with an error in a change of 0.63 eV, where 0.5 was allowed and predicting no change gives 1.03", "least_change_taken_as_resolved": "0.65 eV"}}, "failed": {"barrier for electrons": "an error in a change of 1.63 eV, against a bar of 0.50 and 1.60 for predicting no change"}}, "known_limit": "Against 12 measured cases on GaN and SiC, ten of this method's conduction edges were within about 0.8 eV, as often high as low. MgO's was about 3 eV too low, and that of an oxide of Al and Ti 1.5 eV too high. So a change in the barrier for electrons between insulators was no better than predicting none.", "caveats": ["By our own rule, a cell is partly crystallised if its cations' strongest Bragg peak is over half a perfect crystal's. Glassy ones have 0.15 to 0.4 of it, and some lie between.", "The hybrid's gaps of these glasses can miss those of real films by about 2 eV either way. Silica's is 9.9 eV against a measured 8.9 (Afanas'ev and Stesmans, 2000), and MgO's barriers on GaN are 2.3 eV for holes and 0.1 for electrons, against a measured 1.2 and 2.8 (Supardan and colleagues, 2019)."], "quench_ps": 14.7, "partly_crystallised": false, "density_g_cm3": 2.568, "optical_permittivity_zz": 3.112, "gap_ev": {"r2scan": 3.531, "hse06": 4.89, "dielectric_dependent_pbe0": 6.407, "dielectric_dependent_pbe0_with_vibrations": 6.143}, "cations": {"Be": {"anions_around": 3.5, "median_bond_angstrom": 1.593}, "Ti": {"anions_around": 5.083, "median_bond_angstrom": 1.889}}, "largest_force_left_ev_angstrom": 0.032, "structure_from_learned_potential": {"lattice_angstrom": [[11.15, 0.0, 0.0], [0.0, 11.15, 0.0], [0.0, 0.0, 11.15]], "sites_fractional": [["Ti", 0.9976, 0.113, 0.0544], ["O", 0.0388, 0.8111, 0.1087], ["Be", 0.6392, 0.2568, 0.2157], ["Be", 0.9915, 0.175, 0.4762], ["O", 0.9533, 0.4053, 0.9507], ["O", 0.5867, 0.9554, 0.7414], ["Be", 0.8341, 0.6807, 0.9452], ["O", 0.6158, 0.6578, 0.1959], ["O", 0.4902, 0.8634, 0.2062], ["O", 0.1641, 0.3405, 0.0551], ["Be", 0.8482, 0.3285, 0.6182], ["Be", 0.8349, 0.3576, 0.373], ["Be", 0.1647, 0.319, 0.5446], ["O", 0.1651, 0.7592, 0.5235], ["O", 0.7288, 0.263, 0.6958], ["O", 0.5148, 0.2487, 0.5572], ["Be", 0.6348, 0.0303, 0.4585], ["Be", 0.5693, 0.9453, 0.8812], ["O", 0.1277, 0.5919, 0.3667], ["O", 0.8803, 0.8734, 0.4312], ["Ti", 0.8057, 0.3384, 0.0368], ["Be", 0.9471, 0.5363, 0.0168], ["Be", 0.0719, 0.6995, 0.0344], ["O", 0.7985, 0.5504, 0.0419], ["Ti", 0.3707, 0.0055, 0.088], ["Be", 0.5509, 0.428, 0.0595], ["Be", 0.2276, 0.2144, 0.3682], ["O", 0.6777, 0.6714, 0.4522], ["O", 0.7033, 0.9827, 0.9566], ["O", 0.4167, 0.6654, 0.8346], ["Be", 0.4514, 0.7015, 0.7022], ["Be", 0.6956, 0.5341, 0.9189], ["O", 0.9324, 0.9785, 0.9732], ["O", 0.2848, 0.139, 0.0519], ["Be", 0.4952, 0.9698, 0.2868], ["O", 0.2737, 0.2793, 0.2511], ["O", 0.7776, 0.3819, 0.4986], ["O", 0.9317, 0.632, 0.5051], ["O", 0.3919, 0.059, 0.6241], ["Be", 0.918, 0.8776, 0.082], ["O", 0.636, 0.4788, 0.3318], ["O", 0.3662, 0.6929, 0.36], ["O", 0.7454, 0.646, 0.8455], ["O", 0.4535, 0.4364, 0.748], ["O", 0.3141, 0.2059, 0.8376], ["Ti", 0.4569, 0.7063, 0.1999], ["Be", 0.2555, 0.6102, 0.316], ["Be", 0.223, 0.171, 0.9321], ["O", 0.8896, 0.2257, 0.1262], ["O", 0.9693, 0.6522, 0.929], ["Be", 0.9657, 0.95, 0.3248], ["Be", 0.6961, 0.7112, 0.7371], ["Be", 0.4662, 0.9555, 0.6738], ["O", 0.0936, 0.8982, 0.3185], ["Be", 0.2519, 0.2999, 0.7547], ["Be", 0.6087, 0.6032, 0.553], ["Be", 0.822, 0.0021, 0.4524], ["O", 0.9123, 0.2034, 0.5845], ["O", 0.7689, 0.8049, 0.6549], ["Ti", 0.3324, 0.7579, 0.5155], ["O", 0.5536, 0.2303, 0.8299], ["Ti", 0.2857, 0.4455, 0.0866], ["O", 0.0807, 0.1823, 0.9296], ["O", 0.7654, 0.1975, 0.9442], ["O", 0.9219, 0.4129, 0.7073], ["Be", 0.3708, 0.1912, 0.5733], ["Be", 0.168, 0.87, 0.4264], ["O", 0.7142, 0.01, 0.3477], ["O", 0.5199, 0.2654, 0.3072], ["O", 0.9273, 0.0819, 0.39], ["Be", 0.3093, 0.6554, 0.9395], ["Be", 0.7592, 0.6587, 0.1398], ["O", 0.5056, 0.0171, 0.42], ["Be", 0.133, 0.8797, 0.1831], ["Be", 0.8099, 0.1306, 0.6519], ["O", 0.8179, 0.0324, 0.753], ["O", 0.8261, 0.6402, 0.2672], ["O", 0.336, 0.1547, 0.4323], ["O", 0.7413, 0.4008, 0.8755], ["O", 0.2772, 0.2871, 0.6185], ["O", 0.5587, 0.5233, 0.9581], ["Ti", 0.817, 0.7478, 0.5084], ["Be", 0.8743, 0.417, 0.8296], ["O", 0.5856, 0.6609, 0.6737], ["Be", 0.062, 0.4447, 0.7087], ["O", 0.1008, 0.1197, 0.171], ["Be", 0.6998, 0.2595, 0.8387], ["Be", 0.369, 0.0223, 0.4895], ["O", 0.3224, 0.5062, 0.9459], ["Be", 0.6933, 0.1038, 0.0191], ["Be", 0.4437, 0.519, 0.8652], ["Ti", 0.5636, 0.3187, 0.6892], ["O", 0.668, 0.1291, 0.1504], ["Be", 0.6935, 0.8501, 0.9997], ["O", 0.583, 0.8107, 0.9354], ["O", 0.3651, 0.6148, 0.6015], ["Be", 0.6889, 0.6111, 0.318], ["Be", 0.4393, 0.1513, 0.8657], ["O", 0.9359, 0.4187, 0.3076], ["Be", 0.4503, 0.1434, 0.3502], ["Be", 0.4377, 0.5035, 0.6282], ["Be", 0.8293, 0.0099, 0.8845], ["O", 0.555, 0.4714, 0.552], ["O", 0.2967, 0.9122, 0.4475], ["O", 0.4046, 0.7047, 0.0472], ["O", 0.0804, 0.6044, 0.7159], ["Be", 0.7181, 0.9541, 0.686], ["Ti", 0.8034, 0.1047, 0.2509], ["O", 0.0343, 0.5707, 0.1246], ["Be", 0.0865, 0.3341, 0.9278], ["O", 0.8, 0.7791, 0.0521], ["O", 0.4617, 0.028, 0.937], ["O", 0.2558, 0.9064, 0.1257], ["O", 0.1091, 0.4432, 0.5673], ["O", 0.3028, 0.5631, 0.1985], ["Be", 0.409, 0.2973, 0.2245], ["O", 0.7292, 0.0341, 0.5591], ["O", 0.1419, 0.3722, 0.8018], ["O", 0.4326, 0.0772, 0.2244], ["Be", 0.1994, 0.2203, 0.1416], ["O", 0.7454, 0.2609, 0.3195], ["O", 0.1149, 0.2322, 0.447], ["Be", 0.498, 0.7075, 0.9424], ["Ti", 0.6225, 0.364, 0.4308], ["Ti", 0.9799, 0.5662, 0.2793], ["O", 0.6609, 0.3582, 0.1128], ["O", 0.1773, 0.6907, 0.9371], ["Be", 0.0832, 0.6533, 0.8444], ["Ti", 0.086, 0.6051, 0.5499], ["O", 0.8962, 0.9775, 0.1931], ["O", 0.4194, 0.827, 0.6391], ["O", 0.4345, 0.3697, 0.1097]]}, "structure_after_r2scan": {"lattice_angstrom": [[11.051, -0.071, 0.055], [-0.071, 11.283, 0.067], [0.055, 0.067, 11.197]], "sites_fractional": [["Ti", 0.9979, 0.115, 0.0541], ["O", 0.0384, 0.811, 0.1053], ["Be", 0.6412, 0.2524, 0.2168], ["Be", 0.9925, 0.1741, 0.4765], ["O", 0.9555, 0.4088, 0.9483], ["O", 0.5853, 0.9567, 0.7429], ["Be", 0.8307, 0.682, 0.9442], ["O", 0.6162, 0.6532, 0.1949], ["O", 0.4897, 0.8518, 0.2234], ["O", 0.163, 0.3418, 0.0571], ["Be", 0.8498, 0.3266, 0.6178], ["Be", 0.8347, 0.3544, 0.3707], ["Be", 0.1651, 0.3205, 0.544], ["O", 0.1641, 0.7578, 0.5216], ["O", 0.7301, 0.2628, 0.697], ["O", 0.5142, 0.2498, 0.5615], ["Be", 0.636, 0.0291, 0.4585], ["Be", 0.5697, 0.9525, 0.8828], ["O", 0.1211, 0.5953, 0.3648], ["O", 0.8831, 0.8733, 0.4308], ["Ti", 0.8075, 0.3383, 0.0347], ["Be", 0.9469, 0.5392, 0.0122], ["Be", 0.0715, 0.7022, 0.0292], ["O", 0.7986, 0.5524, 0.0402], ["Ti", 0.3684, 0.0135, 0.0857], ["Be", 0.5531, 0.4229, 0.0614], ["Be", 0.2281, 0.2127, 0.3705], ["O", 0.6779, 0.6699, 0.4488], ["O", 0.7049, 0.986, 0.9577], ["O", 0.4204, 0.6662, 0.8371], ["Be", 0.4515, 0.6999, 0.702], ["Be", 0.6949, 0.5332, 0.9196], ["O", 0.934, 0.9816, 0.9729], ["O", 0.2857, 0.1462, 0.0518], ["Be", 0.4798, 0.9606, 0.2958], ["O", 0.2731, 0.2769, 0.2531], ["O", 0.7775, 0.3774, 0.4969], ["O", 0.9265, 0.6343, 0.5167], ["O", 0.3888, 0.056, 0.6257], ["Be", 0.9184, 0.8792, 0.0798], ["O", 0.6414, 0.476, 0.3303], ["O", 0.3627, 0.687, 0.364], ["O", 0.7395, 0.6487, 0.8466], ["O", 0.4549, 0.4382, 0.7497], ["O", 0.315, 0.2089, 0.8364], ["Ti", 0.4558, 0.7001, 0.2027], ["Be", 0.2525, 0.6079, 0.3179], ["Be", 0.2237, 0.1758, 0.9322], ["O", 0.8903, 0.2268, 0.1237], ["O", 0.9676, 0.6556, 0.9251], ["Be", 0.9693, 0.9512, 0.3237], ["Be", 0.6946, 0.7093, 0.7347], ["Be", 0.4641, 0.9542, 0.6753], ["O", 0.0972, 0.8975, 0.3147], ["Be", 0.2525, 0.3009, 0.7529], ["Be", 0.6077, 0.6015, 0.549], ["Be", 0.8246, 0.9999, 0.4527], ["O", 0.9136, 0.2036, 0.5844], ["O", 0.7656, 0.8069, 0.654], ["Ti", 0.3332, 0.7555, 0.517], ["O", 0.5545, 0.2345, 0.8314], ["Ti", 0.2853, 0.4459, 0.089], ["O", 0.0816, 0.1866, 0.9294], ["O", 0.7659, 0.199, 0.9441], ["O", 0.923, 0.4124, 0.7049], ["Be", 0.3694, 0.1886, 0.5748], ["Be", 0.1715, 0.8664, 0.4218], ["O", 0.7171, 0.0066, 0.3497], ["O", 0.5192, 0.2617, 0.3067], ["O", 0.931, 0.0807, 0.3905], ["Be", 0.3082, 0.6523, 0.9407], ["Be", 0.7587, 0.6579, 0.138], ["O", 0.5057, 0.018, 0.4219], ["Be", 0.1335, 0.8778, 0.1794], ["Be", 0.811, 0.13, 0.652], ["O", 0.8193, 0.032, 0.7529], ["O", 0.8284, 0.64, 0.2638], ["O", 0.3355, 0.1518, 0.4341], ["O", 0.7433, 0.4014, 0.8747], ["O", 0.2768, 0.286, 0.6175], ["O", 0.5597, 0.5125, 0.9588], ["Ti", 0.815, 0.7501, 0.5089], ["Be", 0.8765, 0.4179, 0.8277], ["O", 0.5857, 0.6572, 0.6695], ["Be", 0.0651, 0.4454, 0.7073], ["O", 0.0998, 0.122, 0.1711], ["Be", 0.7009, 0.2609, 0.8386], ["Be", 0.3684, 0.0206, 0.4922], ["O", 0.3211, 0.5069, 0.9478], ["Be", 0.6939, 0.1049, 0.0199], ["Be", 0.4472, 0.5192, 0.8687], ["Ti", 0.5648, 0.3219, 0.6903], ["O", 0.6689, 0.1266, 0.1516], ["Be", 0.692, 0.8545, 0.0022], ["O", 0.5768, 0.8214, 0.9423], ["O", 0.3643, 0.6143, 0.6044], ["Be", 0.6906, 0.6097, 0.3168], ["Be", 0.4402, 0.157, 0.8669], ["O", 0.9336, 0.4192, 0.3023], ["Be", 0.45, 0.1397, 0.3493], ["Be", 0.4375, 0.5038, 0.6301], ["Be", 0.831, 0.0119, 0.8843], ["O", 0.5522, 0.4713, 0.5479], ["O", 0.3012, 0.9093, 0.4449], ["O", 0.4007, 0.7034, 0.0499], ["O", 0.0827, 0.602, 0.7154], ["Be", 0.7181, 0.9544, 0.6863], ["Ti", 0.804, 0.1025, 0.2522], ["O", 0.0372, 0.5713, 0.1173], ["Be", 0.0879, 0.3372, 0.9273], ["O", 0.7984, 0.7806, 0.0499], ["O", 0.4634, 0.0363, 0.9377], ["O", 0.2561, 0.9086, 0.1188], ["O", 0.1114, 0.4443, 0.565], ["O", 0.3029, 0.5589, 0.2035], ["Be", 0.4086, 0.2992, 0.2273], ["O", 0.7307, 0.0338, 0.559], ["O", 0.1443, 0.3739, 0.8006], ["O", 0.4272, 0.0689, 0.228], ["Be", 0.199, 0.2229, 0.1427], ["O", 0.7466, 0.2557, 0.3198], ["O", 0.1153, 0.2348, 0.4478], ["Be", 0.4882, 0.7235, 0.9434], ["Ti", 0.6214, 0.3627, 0.4303], ["Ti", 0.9799, 0.565, 0.271], ["O", 0.6634, 0.3544, 0.1144], ["O", 0.1781, 0.6928, 0.9323], ["Be", 0.0834, 0.6544, 0.841], ["Ti", 0.0834, 0.6047, 0.55], ["O", 0.8988, 0.9788, 0.1926], ["O", 0.4205, 0.8254, 0.6394], ["O", 0.4338, 0.3701, 0.1125]]}, "run_times": ["r²SCAN and HSE06 on the channel's crystal in our DFT code (8 atoms): 8 s on 16 vCPUs (Intel Xeon).", "melt, quench and vibrations of the glass with PET-MAD, 6 runs (132 atoms): 2,782 to 10,249 s each on 4 vCPUs (AMD EPYC).", "r²SCAN relaxation of the glass in our DFT code, 6 runs (132 atoms): 163 to 365 s each on 16 vCPUs (AMD EPYC, Intel Xeon).", "levels of the glass in our DFT code, once with HSE06 and twice with dielectric-dependent PBE0, 6 runs (132 atoms): 193 to 381 s each on 16 vCPUs (AMD EPYC).", "melt and quench of the insulator on the channel with PET-MAD, 10 runs (301 atoms): 972 to 2,276 s each on 16 vCPUs (AMD EPYC).", "r²SCAN relaxation of the stack in our DFT code, 10 runs (397 atoms): 148 to 316 s each on 16 vCPUs (AMD EPYC, Intel Xeon)."]}